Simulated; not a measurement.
{"formula": "Zn3AsI2Cl", "space_group": "Pm", "property": "effective masses", "method": {"name": "r²SCAN+rVV10 without spin–orbit coupling or phonons, as the bare bands' conductivity masses, averaged over each edge's carriers at 300 K", "program": "The DFT code and BoltzTraP2 26.3.1", "known_error": "In our tests against HSE06 with spin–orbit coupling, r²SCAN's mean masses were 8% off for the electrons of 12 semiconductors and 13% off for the holes of nine, which were mostly too light."}, "notes": ["A carrier's mass is the harmonic mean over directions.", "The distance to the next band is the least at one k-point, among the states within 0.1 eV of the edge.", "Spin–orbit coupling on its heavy atoms can change the masses markedly.", "The remaining notes are on the crystal's structure and ground state.", "The gap in r²SCAN+rVV10 is typically 20 to 30% too narrow, by our tests."], "structure": {"cell": {"a": 6.919, "b": 4.128, "c": 6.903, "beta": 89.83}, "sites": [["Zn", "1a", 0, 0, 0], ["Zn", "1a", 0.2763, 0, 0.5237], ["Zn", "1b", 0.4544, 0.5, 0.9561], ["As", "1a", 0.314, 0, 0.8635], ["I", "1a", 0.9335, 0, 0.3729], ["I", "1b", 0.4667, 0.5, 0.3601], ["Cl", "1b", 0.8115, 0.5, 0.903]], "relaxed_in": "r²SCAN+rVV10", "starting_structure": "a calculated one, made by putting other elements into a structure from the Materials Project or the Crystallography Open Database and relaxing it with the learned potential PET-OMat"}, "values": {"electron_mass_mₑ": 0.23, "electron_masses_by_direction_mₑ": {"at 15° from the normal to the ab plane": 0.26, "across that direction": 0.22}, "electron_density_of_states_mass_mₑ": 0.22, "effective_density_of_conduction_states_at_300_K_per_cm3": 2.6e+18, "conduction_bottom_at": "Γ", "distance_to_the_next_conduction_band_eV": 1.02, "hole_mass_mₑ": 0.41, "hole_masses_by_direction_mₑ": {"along b": 0.15, "along c": 1.6, "along a": 5.9}, "hole_density_of_states_mass_mₑ": 1.0, "effective_density_of_valence_states_at_300_K_per_cm3": 2.6e+19, "valence_top_at": "Γ", "distance_to_the_next_valence_band_eV": 0.46}, "ground_state": {"method": "r²SCAN+rVV10", "program": "dft", "energy_above_hull_meV_per_atom": 29, "magnetic_order": "none"}, "run_times": {"this_property": ["r²SCAN+rVV10 single point with band energies (7 atoms, 48 k-points, bands at 78 k-points): 30 s on 4 vCPUs (Intel Xeon).", "r²SCAN+rVV10 single point with band energies, 5 runs (7 atoms, 48 k-points): from 16 s (bands at 131 k-points) to 31 s (bands at 320 k-points) on 16 vCPUs (Intel Xeon), summing to 98 s.", "BoltzTraP2, band interpolation and Boltzmann transport (7 atoms, 2 bands, 606 irreducible k-points): 23 s on 4 vCPUs (AMD EPYC).", "Together these used 30 vCPU-minutes."]}}